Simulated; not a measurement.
{"formula": "MnPd6Cu5", "space_group": "Cmmm", "property": "orbital make-up of the electronic states", "method": {"name": "r²SCAN, with Löwdin's projections of the states", "program": "our DFT code", "known_error": "In our tests on 61 crystals, our DFT code and VASP agreed within 0.05 eV on a centre and 1 point on a share nine times in ten, but another choice of orbitals often changes a share by 10 to 60% of itself, and typically moves a centre by 0.1 eV, or by 0.3 for an early metal's d and 0.7 for a metal's p."}, "notes": ["Our DFT code projects the states on free atoms' orbitals, made orthogonal by Löwdin's method, and our own script averages over energy, so counts and shares are approximate.", "A shell's centre is the mean energy of the middle 80% of its filled states, over all its element's atoms, and its marks are the means around their 10% and 90% points. Its count includes its share of the bonds, so a formally empty shell has one too.", "Energies are from the Fermi level, and states are counted down to −12 eV. A shell may have gaps between its marks, so its centre is a mean and needn't be a level. Weight in a distant band can pull a mark far out, and the centre too.", "Densities of states are of both spins, and are converged to about 5%, except beside narrow peaks and in dips. Those at the Fermi level are averaged over about 0.1 eV, so beside a steep edge they take in its tail.", "The remaining notes are on the crystal's structure and ground state.", "r²SCAN can give a metal moments that are too large, or that the real one lacks, and can choose the wrong order."], "caution": "Some of these results are doubtful; see the notes after them.", "values": {"filled_shells": {"Mn 3d": {"electrons_per_atom": 5.4, "centre_eV": -2.92, "lower_mark_eV": -4.7, "upper_mark_eV": -1.1}, "Pd 4d": {"electrons_per_atom": 9.5, "centre_eV": -2.65, "lower_mark_eV": -4.6, "upper_mark_eV": -0.7}, "Cu 3d": {"electrons_per_atom": 9.8, "centre_eV": -2.04, "lower_mark_eV": -3.8, "upper_mark_eV": -0.8}}, "states_at_the_fermi_level_per_eV_per_atom": 0.25, "mean_states_per_eV_per_atom_in_ranges_from_the_fermi_level": {"−1.5 to 0 eV": 2.12, "−0.3 to 0 eV": 0.34, "0 to 0.3 eV": 0.24, "0 to 1.5 eV": 0.26}, "shares_at_the_fermi_level_percent": {"Pd 4d": 31, "Cu 3d": 24, "Mn 3d": 4, "the rest": 41}, "states_at_the_fermi_level_per_eV_per_atom_of_its_element": {"Mn 3d": 0.11, "Pd 4d": 0.15, "Cu 3d": 0.15}}, "structure": {"cell": {"a": 4.237, "b": 12.702, "c": 6.01}, "sites": [["Mn", "2a", 0, 0, 0], ["Pd", "4l", 0, 0.5, 0.2538], ["Pd", "8n", 0, 0.1685, 0.2524], ["Cu", "2d", 0, 0, 0.5], ["Cu", "4i", 0, 0.3334, 0], ["Cu", "4j", 0, 0.3347, 0.5]], "relaxed_in": "r²SCAN", "starting_structure": "a calculated one from the Open Quantum Materials Database"}, "ground_state": {"method": "r²SCAN", "program": "our DFT code", "energy_above_hull_meV_per_atom": 0, "magnetic_order": "antiferromagnetic"}, "notes_on_the_results": {"notes": ["Within 1.5 eV of the Fermi level the density of states, per eV and atom and averaged over about 0.1 eV, is highest (4.40) at −1.45 eV. It stays above half of that from −1.73 to −1.07 eV, which reaches beyond those 1.5 eV. Within 1.5 eV of the Fermi level it is lowest (0.14) at +0.45 eV.", "The rest of the states lies in shells that aren't named, such as most elements' outer s, or in no orbital, as between the atoms. At the Fermi level it is so large that the named shells are a poor description. Most metals' empty p shells aren't projected on, so their neighbours' counts and shares take in part of that weight."]}, "run_times": {"this_property": ["Our DFT code, r²SCAN single point with density of states (24 atoms, 9×9×9 k-mesh, 16×16×16 k-mesh for the density of states, spin-polarised): 7.0 min on 16 vCPUs (AMD EPYC)."]}}